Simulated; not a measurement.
{"film": "amorphous Ga₂O₃", "defect": "an oxygen vacancy", "method": "Plane-wave PAW DFT in VASP 6.6.1, with the potentials In_d, Ga_d_GW, Zn, O and H, at 450 eV, in a periodic amorphous cell of about 72 metal atoms, made self-consistent at the one k-point (¼, ¼, ¼). Each run begins with a rough one in PBEsol, which in a charged cell gives a BRMIX warning, as it starts from neutral atoms. Every run is a single point at a structure that r²SCAN relaxed in our DFT code, in a cell that a learned potential had quenched. A defect's structure is a minimum from a search about one site. It needn't be the lowest there, nor its charge the stable one. The cell has one defect for about 100 O, and a uniform background cancels any charge. Its O are matched to the perfect film's by the least movement, which also names any vacant site, and a distance from the defect is from the nearest of that site and its H. r²SCAN and LAK are meta-GGAs, and HSE06 is a screened hybrid. A shift is a core electron's binding energy, as XPS sees it, less its element's mean in the perfect cell. An initial-state shift has no hole, and is that of the depth of r²SCAN's 1s level, for the metals too. A shift with the hole comes from the cost in total energy of taking an electron from one atom's O 1s, In 3d, Ga 2p or Zn 2p shell and out of the cell, while the valence electrons relax, without spin, and the atoms and the other core electrons are held. That cost less the 1s level's depth is set against its mean over eight O, or two atoms of that metal, drawn at random from the perfect cell, and the difference is added to the initial-state shift. A defect's cell is aligned with the perfect one on the levels of the half of the atoms that lie furthest from the defect. The atoms described are any hydroxyl's O, the nearest metal to any H on metal and, where electrons are trapped, the nearby metal or pair of metals whose spheres gain most s electrons in r²SCAN. Beside an H, those must also match the metals that hold the electrons in our DFT code. If that leaves no O or no metal, the most changed one is added, which is that within 4 Å whose 1s level the defect moves most, up or down. In, Ga and Zn count as bonded to O within 2.65, 2.35 and 2.5 Å, and to H within 2.45, 2.2 and 2.25, and H to O within 1.3.", "film's_making": "The film is modelled by 8 cubic, periodic and stoichiometric cells of 180 atoms, with no surface and no hydrogen of their own. A learned potential cooled each from a melt, at 10 K/ps from 1,900 to 700 K, at no pressure. r²SCAN relaxed the cells to zero pressure, though a cube keeps a shear stress of about 1 GPa, and aged them: it put a vacancy (neutral, and +2) or a proton at each O, or a hydride beside each metal atom, relaxed, undid that and relaxed again, and kept any form that was over 0.04 eV lower with no O–O or metal–metal bond. A wider search can still find lower ones. A sputtered or ALD film isn't made so, and its structure may differ.", "known_errors": "An initial-state shift can have the wrong sign beside a defect: in our first 450 or so defects, r²SCAN's hole added 0.4 to 1.0 eV at a hydroxyl, and took 0.3 to 1.0 eV from a metal with trapped electrons, 0.2 ± 0.1 from a hydride's metal and 0.1 ± 0.2 from an O beside a vacancy. Beside a charged defect that was alone, with no free carriers, the shifts would be roughly 0.2 eV higher for each positive charge and lower for each negative one, which can be 100% of them, and that isn't added. The few drawn atoms leave the zero of the shifts with a hole unsure by about 0.04 eV, or 8% of a shift of 0.5 eV. In five defects' cells, a cutoff of 600 eV or four k-points moved r²SCAN's shifts by at most 0.01 eV, or 2% of their mean size. Between gases, such shifts were within about 5% of those of PySCF with all electrons, though each metal had only two or three gases. No larger cell was tried, and no second code has repeated a film.", "lab_check": "Against hydroxyls' measured O 1s shifts in eight crystalline hydroxides and oxyhydroxides, r²SCAN's were 14% (0.16 eV) off on average, mostly too small, which passes our bar of 25%. LAK's and HSE06's were 12% off. In amorphous InGaZnO₄, ZnGa₂O₄ and ZnAl₂O₄, seven separations of O 1s from a metal's line, less the same in that metal's own oxide, were 92% (0.23 eV) off in r²SCAN, which misses that bar, though the sources themselves scatter by 0.1 to 0.3 eV. The shifts of metal–metal bonds in GaSe and InSe had the right sign and were 33% too small, but are too few for a test. No shift at a vacancy or a hydride was checked.", "series": "XPS shifts: oxygen vacancies in amorphous Ga₂O₃", "cell": {"name": "cell 3, site 144, from a later search", "atoms_with_no_defect": "Ga72 O108", "side_Å": 12.74, "film's_density_g/cm³": 5.26}, "charge": "+2", "metals_about_the_vacant_site_in_the_perfect_film": "Ga3", "atoms_within_4_Å_of_the_defect_or_described_below,_by_their_numbers_in_this_cell,_xyz_in_Å": "the vacant site: 0.00 0.00 0.00; O 130: 0.22 1.42 0.18; Ga 57: -1.30 0.51 0.82; O 115: -0.41 -1.24 1.00; Ga 15: 1.88 0.75 0.33; Ga 20: -0.23 -2.15 -0.61; O 74: -1.20 -1.04 -1.83; O 149: 1.51 -1.65 -1.30; O 157: -2.90 0.06 -0.11; O 109: 2.43 -0.26 1.71; Ga 37: -1.05 0.54 -2.83; O 84: -2.03 2.29 0.87; O 145: 0.81 0.80 -3.00; O 112: 2.93 0.84 -1.18; O 81: -2.08 0.13 2.55; Ga 44: -0.41 3.20 0.79; O 93: -1.70 2.04 -2.00; Ga 27: -1.35 -1.61 2.68; Ga 42: 1.66 -0.86 -3.00; Ga 60: 1.83 -1.85 2.44; Ga 70: -3.10 -1.45 -1.31; O 158: 0.37 -1.14 3.48; O 120: 2.94 2.15 1.20; O 72: -2.28 -3.06 -0.69; Ga 23: -3.22 2.12 -0.64; O 113: 0.05 -3.96 0.00", "about_this_form": ["The film doesn't go back once this defect is undone, so its changes include a lasting rearrangement."], "atoms": [{"line": "O 1s of atom 130", "is": "the most changed O within 4 Å", "neighbours_(and_how_many_O_each_metal_has)": "Ga at 1.79 Å (4 O), Ga at 1.88 Å (5 O), Ga at 1.99 Å (5 O)", "from_the_defect_Å": 1.44, "in_the_perfect_film": "Ga at 1.82 Å (5 O), Ga at 1.90 Å (5 O), Ga at 1.95 Å (5 O)", "moved_from_there_Å": 1.34, "initial-state_shift_in_r²SCAN_eV": 0.28, "of_which_the_change_from_the_perfect_film_eV": 0.61, "shift_with_the_hole_eV": {"r²SCAN": 0.25, "LAK": 0.28, "HSE06": 0.26}}, {"line": "Ga 2p of atom 60", "is": "the most changed metal within 4 Å", "neighbours": "O at 1.85, 1.92, 1.92, 1.97 and 2.22 Å; nearest metal Ga at 2.95 Å", "from_the_defect_Å": 3.56, "in_the_perfect_film": "O at 1.89, 1.92, 1.97, 1.97 and 2.04 Å; nearest metal Ga at 3.09 Å", "moved_from_there_Å": 0.1, "initial-state_shift_in_r²SCAN_eV": 0.32, "of_which_the_change_from_the_perfect_film_eV": 0.43, "shift_with_the_hole_eV": {"r²SCAN": 0.26, "LAK": 0.31, "HSE06": 0.27}}], "other_atoms_within_4_Å": {"columns": "the atom (and its neighbours), its distance from the defect in Å, its initial-state shift in r²SCAN, and the change in that from the perfect film, in eV", "rows": ["Ga 57 (5 O) 1.62 0.00 0.37", "O 115 (Ga3) 1.64 0.18 -0.11", "Ga 15 (4 O, was 5 O) 2.05 0.05 0.21", "Ga 20 (5 O) 2.24 0.34 0.04", "O 74 (Ga3) 2.42 -0.13 -0.07", "O 149 (Ga3) 2.58 0.72 0.16", "O 157 (Ga4) 2.90 0.38 0.16", "O 109 (Ga3) 2.98 -0.15 0.39", "Ga 37 (4 O) 3.07 -0.15 -0.13", "O 84 (Ga3) 3.18 -0.65 0.32", "O 145 (Ga3) 3.21 0.56 0.00", "O 112 (Ga3, was Ga4) 3.26 0.06 -0.20", "O 81 (Ga3) 3.29 0.29 -0.27", "Ga 44 (5 O) 3.32 -0.29 -0.02", "O 93 (Ga3) 3.33 -0.08 -0.20", "Ga 27 (5 O) 3.41 -0.06 -0.20", "Ga 42 (4 O) 3.53 0.18 -0.29", "Ga 70 (5 O) 3.66 0.25 -0.23", "O 158 (Ga3) 3.68 -0.12 0.04", "O 120 (Ga4) 3.84 0.16 -0.05", "O 72 (Ga4) 3.87 0.32 -0.34", "Ga 23 (6 O) 3.91 -0.32 0.02", "O 113 (Ga3) 3.96 0.08 -0.17"]}, "initial-state_shifts_in_r²SCAN_of_the_cell's_107_O": {"mean_change_from_the_perfect_film_of_the_15_within_4_Å_eV": 0.02, "greatest_eV": {"here": 0.88, "at_the_same_sites_in_the_perfect_film": 0.9}, "number_over_+0.8_eV": {"here": 2, "at_the_same_sites_in_the_perfect_film": 1}}, "rough_addition_to_the_shifts_beside_the_defect_if_it_were_alone,_with_no_background_or_free_carriers,_as_a_point_charge_in_the_film's_calculated_static_permittivity_eV": 0.47, "mean_seconds_for_one_hole_on_16_vCPUs,_with_the_last_two_starting_from_r²SCAN's_orbitals": {"the start in PBEsol": 266, "r²SCAN": 343, "LAK": 350, "HSE06": 2852}, "run_times": ["r²SCAN ground state, with core levels and field gradients, in VASP, 2 runs (179 to 180 atoms): 475 to 774 s each on 16 vCPUs (AMD EPYC, Intel Xeon).", "single points with a core hole in r²SCAN, then LAK, then HSE06, in VASP, 2 runs (179 atoms): 3,672 to 3,954 s each on 16 vCPUs (AMD EPYC).", "LAK ground state, with core levels and field gradients, in VASP (179 atoms): 620 s on 16 vCPUs (Intel Xeon).", "HSE06 ground state, with core levels and field gradients, in VASP (179 atoms): 4,077 s on 16 vCPUs (AMD EPYC)."]}